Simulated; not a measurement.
{"formula": "ScTe", "space_group": "P6_3/mmc", "property": "phonon spectrum", "method": {"name": "harmonic phonons by finite displacements in r²SCAN+rVV10", "program": "The DFT code for the forces and phonopy 4.13 for the interpolation, with our own scripts for the force constants and sums", "known_error": "In our tests on crystals that r²SCAN makes metals without moments, the entropy at 298 K was typically 2% from the measured one and at worst 13% too low (13 crystals), the highest optical frequency at Γ, without any longitudinal shift, typically 4% and at worst 14% (14), and the zone's boundary wasn't tested."}, "notes": ["The force constants are from frozen waves at 4 distinct wavevectors, on a superlattice that is at least 8 Å across.", "The electrons are smeared by 0.15 eV, which weakens any anomaly that comes from the Fermi surface.", "On a superlattice under 10 Å across the displacements may be off by 5% or more, since it has few of the long waves on which they rest.", "The sums over the modes are given whether or not the crystal survives to each temperature, and leave out anharmonicity, thermal expansion and the electrons' part.", "The k-points can move a metal's low modes far: in our tests a denser mesh raised one by half in one metal, and made a large imaginary one real in another.", "An instability that the Fermi surface causes between the calculated wavevectors could be missed, as could a weak one to a uniform strain.", "The Debye temperature is that of a Debye spectrum with the same mean frequency, and can lie far from the usual one, which rests on the sound waves.", "The dispersion's lines are in the reciprocal axes of the conventional cell, and run from Γ up to the wave that doubles the primitive cell. A point with * is interpolated, which is least sure for the lowest branches, and can make a real mode imaginary. On a superlattice under 10 Å across, a low mode with * can be off by half or more, as one was in our test of HfVGe.", "The values leave out spin–orbit coupling."], "values": {"has_imaginary_modes": false, "highest_frequency_cm-1": 223, "optical_frequencies_at_gamma_cm-1": [122, 122, 143, 197, 197, 202, 212, 212, 219], "frequencies_at_zone_boundary_cm-1": {"M": [50, 70, 96, 121, 122, 139, 151, 177, 188, 198, 203, 215], "A": [79, 79, 79, 79, 99, 99, 209, 209, 209, 209, 221, 221], "L": [83, 83, 95, 95, 108, 108, 184, 184, 199, 199, 210, 210]}, "dispersion_cm-1": {"(ζ, 0, 0)": {"ζ = 0": [0, 0, 0, 122, 122, 143, 197, 197, 202, 212, 212, 219], "ζ = 1/8*": [27, 41, 41, 119, 121, 133, 196, 197, 201, 207, 211, 218], "ζ = 1/4*": [50, 74, 79, 111, 111, 120, 191, 193, 193, 200, 208, 217], "ζ = 3/8*": [65, 68, 100, 112, 115, 120, 172, 182, 190, 199, 205, 215], "ζ = 1/2": [50, 70, 96, 121, 122, 139, 151, 177, 188, 198, 203, 215]}, "(ζ, ζ, 0)": {"ζ = 0": [0, 0, 0, 122, 122, 143, 197, 197, 202, 212, 212, 219], "ζ = 1/6*": [60, 84, 86, 102, 107, 122, 186, 189, 194, 199, 205, 216], "ζ = 1/4*": [80, 83, 95, 100, 105, 132, 173, 181, 191, 194, 195, 214], "ζ = 1/3*": [88, 88, 91, 101, 101, 136, 180, 180, 186, 189, 189, 214], "ζ = 1/2": [50, 70, 96, 121, 122, 139, 151, 177, 188, 198, 203, 215]}, "(0, 0, ζ)": {"ζ = 0": [0, 0, 0, 122, 122, 143, 197, 197, 202, 212, 212, 219], "ζ = 1/8*": [21, 21, 28, 118, 118, 139, 199, 199, 204, 212, 212, 220], "ζ = 1/4*": [42, 42, 54, 109, 109, 130, 202, 202, 209, 212, 212, 222], "ζ = 3/8*": [61, 61, 78, 96, 96, 116, 206, 206, 211, 211, 216, 223], "ζ = 1/2": [79, 79, 79, 79, 99, 99, 209, 209, 209, 209, 221, 221]}}, "density_of_states": {"bin_width_cm-1": 20, "percent_of_modes": [0, 1, 3, 12, 11, 15, 8, 0, 6, 20, 22, 1]}, "mean_frequency_cm-1": 146, "mean_frequency_by_element_cm-1": {"Sc": 176, "Te": 116}, "debye_temperature_of_the_mean_frequency_K": 280, "widest_gap_cm-1": 8, "branch_groups": [{"branches": 6, "range_cm-1": [0, 143], "kinetic_energy_percent": {"Te": 81, "Sc": 19}}, {"branches": 6, "range_cm-1": [151, 223], "kinetic_energy_percent": {"Sc": 81, "Te": 19}}], "zero_point_energy_meV_per_atom": 27.1, "vibrational_free_energy_meV_per_atom": {"50 K": 27, "100 K": 22, "200 K": 1, "298 K": -32, "600 K": -176, "1000 K": -426}, "vibrational_entropy_J_per_K_mol_atoms": {"50 K": 4.2, "100 K": 13.2, "200 K": 27.2, "298 K": 36.5, "600 K": 53.5, "1000 K": 66.2}, "isochoric_heat_capacity_J_per_K_mol_atoms": {"50 K": 8.5, "100 K": 17.3, "200 K": 22.5, "298 K": 23.8, "600 K": 24.7, "1000 K": 24.8}, "isochoric_specific_heat_at_298_K_J_per_g_K": 0.276, "mean_on_site_force_constant_N_per_m": {"Sc": 88, "Te": 117}, "rms_displacement_along_one_axis_at_298_K_Å": {"Sc": 0.098, "Te": 0.086}, "rms_displacement_along_one_axis_at_0_K_Å": {"Sc": 0.05, "Te": 0.037}, "rms_displacement_by_axis_at_298_K_Å": {"Sc": {"c": 0.086, "perpendicular to c": 0.104}, "Te": {"c": 0.088, "perpendicular to c": 0.085}}}, "structure": {"cell": {"a": 4.116, "c": 6.901}, "sites": [["Sc", "2a", 0, 0, 0], ["Te", "2c", "1/3", "2/3", 0.25]], "relaxed_in": "r²SCAN+rVV10", "starting_structure": "a calculated one from the Materials Project"}, "ground_state": {"method": "r²SCAN+rVV10", "program": "dft", "energy_above_hull_meV_per_atom": 0, "magnetic_order": "none"}, "notes_on_the_results": {"notes": ["The zone's boundary is listed only where a wave doubles the cell. The softest mode there has 66% of its kinetic energy on Te and 34% on Sc. Sc moves furthest.", "The remaining notes are on the crystal's structure and ground state.", "Another structure of this formula, a measured one (COD 2018282) in space group P6_3/mmc too but with its atoms arranged differently, lies 17 meV per atom above the crystal."]}, "run_times": {"this_property": ["r²SCAN+rVV10 single point (4 atoms, 1,920 k-points): 25 s on 4 vCPUs (AMD EPYC).", "r²SCAN+rVV10 single point, 10 runs: from 27 s (4 atoms, 1,920 k-points) to 2.1 min (8 atoms, 960 k-points) on 16 vCPUs (AMD EPYC), summing to 10 min.", "phonopy, phonon spectrum and thermal properties from given force constants (4 atoms): 1 s on 4 vCPUs (Intel Xeon).", "phonopy, phonon density of states from given force constants (4 atoms): 1 s on 4 vCPUs (Intel Xeon).", "phonopy, phonon dispersion from given force constants (4 atoms): 1 s on 4 vCPUs (Intel Xeon).", "Together these used 2.8 vCPU-hours."]}}